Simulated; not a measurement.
{"formula": "Cr3Sn2Se8", "space_group": "C2/m", "property": "magnetic ground state among collinear orders", "method": {"name": "r²SCAN", "program": "dft", "known_error": "On metals of V to Ni other than oxides and halides in our tests, it told rightly whether a magnet has a net moment or is an antiferromagnet in 82 of 96, made strong magnets' net moments 14% too large on average, and gave moments to 13 of 22 that have no magnetic order. Its competing phases and elements may have used any of our builds. Put on one zero, their energies agreed within 0.13 meV per atom in nine of ten, but about one magnetic run in fifty ended in another state."}, "notes": ["The moments are spins alone, and a site's is that within a sphere whose radius is about 0.4 of its atom's shortest bond.", "A label such as Cr1 counts that element's sites, in the structure's order.", "The values with spin–orbit coupling rest on a further run, with no atom moved and the spins started along c. All the others leave it out.", "Plain r²SCAN's moments in the antiferromagnetic metals that we tested were about right where the measured ones are large, but 1 to 2 μB too high where those are about 2 μB or less. Plain r²SCAN also gives moments, small or large, to many metals that have no magnetic order.", "Without a U, r²SCAN can turn an insulating sulfide or selenide with moments into a metal, as r²SCAN did GaV₄S₈ in our tests, though most such metals had no gap in HSE06 either."], "caution": "Some of these results are doubtful; see the notes after them.", "structure": {"cell": {"a": 13.28, "b": 7.543, "c": 6.471, "beta": 108.34}, "sites": [["Cr", "2a", 0, 0, 0], ["Cr", "4h", 0, 0.2502, 0.5], ["Sn", "4i", 0.2449, 0, 0.4757], ["Se", "4i", 0.1101, 0, 0.7333], ["Se", "4i", 0.3877, 0, 0.2732], ["Se", "8j", 0.1123, 0.2461, 0.2453]], "relaxed_in": "r²SCAN", "starting_structure": "a calculated one from the Alexandria database"}, "values": {"magnetic_order": "antiferromagnetic", "kind_of_order_is_decided_in_this_method": true, "net_moment_μB_per_formula_unit": 0.0, "site_moments_μB": {"Cr1": [3.17, -3.17], "Cr2": [2.87, -2.87], "Sn": [0.04, -0.04], "Se1": [0.11, -0.11, 0.07, -0.07], "Se2": [0.11, -0.11], "Se3": [0.07, -0.07, 0.0]}, "with_spin_orbit": {"sizes_of_spin_moments_μB": {"Cr": {"from": 2.87, "to": 3.16}}}, "without_it_on_the_same_k_points": {"sizes_of_spin_moments_μB": {"Cr": {"from": 2.87, "to": 3.16}}}, "list_of_orders": [{"order": "the ground state's order (spins opposed in half of the Cr1–Cr2 pairs at 3.76 Å, none of the Cr2–Cr2 pairs at 3.76 Å, none at 3.78 Å and none at 6.65 Å)", "energy_meV_per_magnetic_atom": -16.4}, {"order": "spins opposed in none of the Cr1–Cr2 pairs at 3.76 Å, none of the Cr2–Cr2 pairs at 3.76 Å, none at 3.78 Å and all at 6.65 Å", "energy_meV_per_magnetic_atom": -11.1}, {"order": "spins opposed in all of the Cr1–Cr2 pairs at 3.76 Å, none of the Cr2–Cr2 pairs at 3.76 Å, none at 3.78 Å and none at 6.65 Å", "energy_meV_per_magnetic_atom": -1.7}, {"order": "parallel spins", "energy_meV_per_magnetic_atom": 0}]}, "ground_state": {"method": "r²SCAN", "program": "dft", "energy_above_hull_meV_per_atom": 37}, "notes_on_the_results": {"notes": ["By their coarse meshes of k-points, the list's energies can be several meV off.", "Spins are opposed in half of the Cr1–Cr2 pairs at 3.75 Å and in none of the Cr2–Cr2 pairs at 3.77 Å. The spins form (001) layers 3.1 Å apart, two up and two down.", "This is the lowest state found from 13 collinear starts. The list's distances and energies, per Cr, are from rougher runs with fewer k-points, on the structure relaxed from parallel spins. With the two compared states relaxed and with the full k-points, this state lies 20 meV per Cr below parallel spins. The list leaves out further states, from +3.7 up.", "In its magnetic order, a distortion shifts atoms by up to 0.05 Å, which is averaged out in the structure that is given. Before that averaging, Cr1 has 6 Se (3 at 2.57 and 3 at 2.61 Å)."]}}